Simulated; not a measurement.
{"series": "WCl5* + H* → WCl4* + HCl*, on the clean faces of conductors", "what_changes": "the face", "about": "These values are gathered from the members' own records, and the series may have further members that aren't given here. A pair of members is compared in the methods that have both. The methods disagree on it if two put it in opposite orders, each by more than any stated margin, and it's otherwise too close to tell if one is within that margin. Signs are counted likewise. A percentage is null where the mean size is within the margin. Agreement between methods doesn't show that they're right.", "quantities": [{"quantity": "the barrier, as the rise from the reactants to the highest of them, the top and the products, in eV", "methods_and_checks": ["Plane-wave PAW DFT. rev-vdW-DF2 made the structures and vibrations, from starts that learned potentials proposed, and r²SCAN+rVV10, optB88-vdW and RPBE are single points on those structures. optB88-vdW is close kin to rev-vdW-DF2, so their agreement shows little, and RPBE has no dispersion, so it binds large fragments too weakly. A star marks what is adsorbed. Each fragment is alone in its cell on a clean face, where a film that grows is crowded and rough. Energies are electronic, with no zero-point energy unless they say so. Against 15 barriers of small molecules on Ru, Rh, Ir and NiAl, derived from measurements (three are those of functionals that match molecular beams, one of them RPBE), the mean absolute error was 0.41 eV (46% of the mean size) in rev-vdW-DF2, 0.50 (55%) in r²SCAN+rVV10, 0.35 (39%) in optB88-vdW and 0.16 (18%) in RPBE. On average rev-vdW-DF2 put the 7 from the gas 0.56 eV (77%) too low, the 5 splittings on the surface 0.29 eV (31%) too low and the 3 recombinations 0.28 eV (22%) too high. In rev-vdW-DF2, 29 differences between them of over 0.2 eV (0.87 on average) were 58% off, and 86% had the right sign. So rev-vdW-DF2 missed our pass mark (0.2 eV and 25%, with differences under 50% off and 85% right in sign). RPBE met it. Trends between faces are barely tested. No measured case had a halogen, a precursor or a large ligand, or was on Mo or a silicide. In all 26 whole reactions that were checked against tabulated enthalpies (of metal halides, carbonyls and RuO₄), all four methods put the way from the gaseous precursor to the film too far uphill, by a mean 1.6 to 1.9 eV a molecule (47% to 57% of the mean size). Their spread doesn't show this error, and how it's shared among the steps is unknown."], "members": [{"member": "W(110)", "note": "On the lowest proposed path DFT couldn't converge this step's saddle, so the barrier is only an estimate, which may be too high or too low. ", "r²SCAN+rVV10": 2.44, "optB88-vdW": 2.29, "RPBE": 2.26}, {"member": "tetragonal WSi₂(112)", "note": "On the lowest proposed path DFT couldn't converge this step's saddle, so the barrier is only an estimate, which may be too high or too low. ", "r²SCAN+rVV10": 2.51, "optB88-vdW": 2.14, "RPBE": 2.28}]}]}